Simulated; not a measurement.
{"formula": "TeO3", "space_group": "Pnma", "property": "effective masses", "method": {"name": "r²SCAN without spin–orbit coupling or phonons, as the bare bands' conductivity masses, averaged over each edge's carriers at 300 K", "program": "The DFT code and BoltzTraP2 26.3.1", "known_error": "We have no test on bands as narrow as its holes', whose masses depend strongly on the functional, and whose real carriers often hop as small polarons, while in our tests the electrons' masses of 12 semiconductors were 8% off HSE06's."}, "notes": ["A carrier's mass is the harmonic mean over directions.", "The distance to the next band is the least at one k-point, among the states within 0.1 eV of the edge.", "Coordinates of k are in the reciprocal axes of the conventional cell.", "The remaining notes are on the crystal's structure and ground state.", "The gap in r²SCAN is typically 20 to 30% too narrow, by our tests."], "values": {"electron_mass_mₑ": 0.66, "electron_masses_by_direction_mₑ": {"along b": 0.61, "along a": 0.66, "along c": 0.73}, "electron_density_of_states_mass_mₑ": 0.65, "effective_density_of_conduction_states_at_300_K_per_cm3": 1.3e+19, "conduction_bottom_at": "Γ", "distance_to_the_next_conduction_band_eV": 1.9, "hole_mass_mₑ": 3.1, "hole_masses_by_direction_mₑ": {"along b": 1.9, "along a": 3.5, "along c": 5.9}, "hole_density_of_states_mass_mₑ": 6.0, "effective_density_of_valence_states_at_300_K_per_cm3": 3.7e+20, "valence_top_at": "near k = (0, 0.33, 0)", "distance_to_the_next_valence_band_eV": 0.0}, "structure": {"cell": {"a": 5.201, "b": 7.252, "c": 5.006}, "sites": [["Te", "4a", 0, 0, 0], ["O", "4c", 0.0255, 0.25, 0.1231], ["O", "8d", 0.1907, 0.0608, 0.6848]], "relaxed_in": "r²SCAN", "starting_structure": "a calculated one from the Materials Project"}, "ground_state": {"method": "r²SCAN", "program": "dft", "energy_above_hull_meV_per_atom": 17, "magnetic_order": "none"}, "notes_on_the_results": {"notes": ["The remaining notes are on the crystal's structure and ground state.", "The crystal lies 17 meV per atom above another structure of this formula, a measured one (COD 7035629) in space group R-3c."]}, "run_times": {"this_property": ["r²SCAN single point with band energies (16 atoms, 72 k-points, bands at 60 k-points): 18 s on 4 vCPUs (AMD EPYC).", "r²SCAN single point with band energies, 5 runs (16 atoms, 72 k-points): from 10 s (bands at 234 k-points) to 15 s (bands at 320 k-points) on 16 vCPUs (AMD EPYC), summing to 59 s.", "BoltzTraP2, band interpolation and Boltzmann transport (16 atoms, 9 bands, 772 irreducible k-points): 39 s on 4 vCPUs (AMD EPYC).", "Together these used 20 vCPU-minutes."]}}